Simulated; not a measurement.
{"formula": "ScMgIrCu", "space_group": "F-43m", "property": "Mössbauer parameters", "of": {"nucleus": "193Ir"}, "method": {"name": "r²SCAN", "program": "dft", "known_error": "In our tests its isomer shifts missed 7 measured ones by 0.12 mm/s on average, of a range of 2.5, but none was in an alloy."}, "notes": ["The parameters are for atoms at rest. They are calculated with harder PAW data than usual. Velocities are for the γ ray of 73 keV.", "The isomer shift is against Ir metal, from the density at the nucleus by a straight line that is fitted to the measured shifts of 7 sites. So few sites make the known error itself unsure, and five of them are complex ions, which we calculated in salts of our own choice.", "The values leave out spin–orbit coupling."], "structure": {"cell": {"a": 6.329}, "sites": [["Sc", "4a", 0, 0, 0], ["Mg", "4b", 0.5, 0.5, 0.5], ["Ir", "4c", 0.25, 0.25, 0.25], ["Cu", "4d", 0.75, 0.75, 0.75]], "relaxed_in": "r²SCAN", "starting_structure": "a calculated one from the Alexandria database"}, "values": {"sites": {"Ir": {"isomer_shift_mm_per_s": 1.72, "quadrupole_splitting_mm_per_s": 0}}}, "ground_state": {"method": "r²SCAN", "program": "dft", "energy_above_hull_meV_per_atom": 94, "magnetic_order": "none"}, "notes_on_the_results": {"notes": ["By Löwdin's projections, Ir's d orbitals hold 8.43 electrons. These counts move charge from anions to cations, so they compare only between sites with like neighbours, and to about 0.03 electron."]}, "run_times": {"this_property": ["r²SCAN single point with electric field gradients, 2 runs (4 atoms, 800 eV cutoff): 43 s (18×18×18 k-mesh) and 1.7 min (25×25×25 k-mesh) on 4 vCPUs.", "r²SCAN single point (4 atoms, 15×15×15 k-mesh): 10 s on 4 vCPUs (AMD EPYC).", "Together these used 10 vCPU-minutes."]}}